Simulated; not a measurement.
{"series": "Pb on Zn's site in different crystals", "what_changes": "the host, in order of its band gap", "about": "These values are gathered from the members' own records, and the series may have further members that aren't given here. A pair of members is compared in the methods that have both. The methods disagree on it if two put it in opposite orders, each by more than any stated margin, and it's otherwise too close to tell if one is within that margin. Signs are counted likewise. A percentage is null where the mean size is within the margin. Agreement between methods doesn't show that they're right.", "quantities": [{"quantity": "the donor level, at which it stops being positive, in eV below the conduction-band bottom", "methods_and_checks": ["Each member is one guest atom in a supercell at one k-point, corrected for the cell's size, and usually by a larger cell in r²SCAN, which in narrow gaps has four. With VASP its structures were searched for in PBEsol and relaxed in r²SCAN, with rVV10 where that is named. The hybrids HSE06 and DD-RSH-CAM, in our DFT code, start mainly from those and from each other's, and r²SCAN's levels are set against HSE06's band edges, so the three aren't independent. Spin–orbit coupling is left out. Where an element has several sites, members may be on different ones. A value that isn't settled is left out, and the members' own records have further doubts. On 104 measured levels r²SCAN was 14% of the gap off on average, which passed our mark. It missed on 3d metals on a site and in Ge. On 105 measured levels HSE06 was 13% of the gap off on average, which passed our mark. It missed on 3d metals on a site, on interstitials and in Ge. On 98 measured levels DD-RSH-CAM was 16% of the gap off on average, which passed our mark. It missed on 3d metals on a site, on interstitials, in Ge, on single acceptors, on interstitial hydrogen and on 3d metals. The tests of the method as it's run here weren't blind: the calculation, and our rules for which values count, were refined after results on those cases had been seen, though nothing was fitted to them. In earlier blind tests against measurement, all three passed our mark on hydrogen and missed it on single donors, and r²SCAN passed it on 3d metals and missed it on single acceptors. A level in the gap is never negative, so the tally of signs says nothing here."], "members": [{"member": "ZnO (P6_3mc)", "r²SCAN": 1.07, "HSE06": 1.03, "DD-RSH-CAM": 1.31}, {"member": "ZnInGaO4 (R3m)", "r²SCAN": 0.83, "HSE06": 0.83, "DD-RSH-CAM": 1.13}, {"member": "ZnTe (F-43m)", "r²SCAN+rVV10": 1.65, "HSE06": 1.67, "DD-RSH-CAM": 1.95}, {"member": "ZnSe (F-43m)", "r²SCAN": 1.46, "HSE06": 1.44, "DD-RSH-CAM": 1.74}, {"member": "MgZn7Se8 (F-43m)", "r²SCAN": 1.51, "HSE06": 1.49, "DD-RSH-CAM": 1.8}, {"member": "Zn2SnO4 (P4_122)", "r²SCAN": 1.33, "HSE06": 1.41, "DD-RSH-CAM": 1.82}, {"member": "Zn4SeS3 (P-43m)", "r²SCAN": 2.02, "HSE06": 2.01, "DD-RSH-CAM": 2.25}, {"member": "MgZnSe2 (P-4m2)", "r²SCAN+rVV10": 1.91, "HSE06": 1.88, "DD-RSH-CAM": 2.22}, {"member": "MgZnO2 (Pmc2_1)", "r²SCAN": 1.81, "HSE06": 1.77, "DD-RSH-CAM": 2.27}, {"member": "ZnS (F-43m)", "r²SCAN": 2.19, "HSE06": 2.18, "DD-RSH-CAM": 2.39}], "agreement": {"margin": 0.05, "all methods": {"on_each_member's_sign": {"agree": 10, "disagree": 0}, "on_each_pair's_order": {"agree": 39, "disagree": 1, "too_close_to_tell": 5}}, "DD-RSH-CAM against HSE06": {"on_each_member's_sign": {"agree": 10, "disagree": 0}, "on_each_pair's_order": {"agree": 39, "disagree": 0, "too_close_to_tell": 6}, "mean_difference": 0.317, "mean_absolute_difference_as_percent_of_the_mean_size": 20.2, "mean_absolute_difference_in_changes_between_members_as_percent_of_their_mean_size": 18.6}, "r²SCAN against HSE06": {"on_each_member's_sign": {"agree": 8, "disagree": 0}, "on_each_pair's_order": {"agree": 26, "disagree": 0, "too_close_to_tell": 2}, "mean_difference": 0.0075, "mean_absolute_difference_as_percent_of_the_mean_size": 1.8, "mean_absolute_difference_in_changes_between_members_as_percent_of_their_mean_size": 7.0}, "r²SCAN+rVV10 against HSE06": {"on_each_member's_sign": {"agree": 2, "disagree": 0}, "on_each_pair's_order": {"agree": 1, "disagree": 0}, "mean_difference": 0.005, "mean_absolute_difference_as_percent_of_the_mean_size": 1.4, "mean_absolute_difference_in_changes_between_members_as_percent_of_their_mean_size": 23.8}}}, {"quantity": "formation energy from the elements at 0 K, with the Fermi level in mid-gap, in eV", "methods_and_checks": ["The guest comes from its element at 0 K, and any atom that it replaces returns to its own, so no compound limits their chemical potentials. The Fermi level is in the middle of HSE06's gap, and each method has its own lowest charge there. The elements have r²SCAN's structures and magnetic orders in each method, but for weak moments and moves worth under 0.05 eV, and any change that r²SCAN found in a larger supercell is added in each. Unless it's noted otherwise, the r²SCAN and rev-vdW-DF2 values are VASP's, shifted by our DFT code's difference from it on single points in r²SCAN. The HSE06 value comes from the same code and supercells as its levels, with no dispersion forces. The rev-vdW-DF2 value comes from single points in VASP on r²SCAN's structures and spins, at each charge within 0.5 eV of the lowest in r²SCAN. HSE06's and rev-vdW-DF2's formation energies haven't been checked against measurements."], "members": [{"member": "ZnO (P6_3mc)", "r²SCAN": 1.82, "HSE06": 2.25, "rev-vdW-DF2": 1.75}, {"member": "ZnInGaO4 (R3m)", "r²SCAN": 1.24, "HSE06": 1.52, "rev-vdW-DF2": 1.24}, {"member": "ZnTe (F-43m)", "r²SCAN+rVV10": 1.59, "HSE06": 1.9, "rev-vdW-DF2": 1.64}, {"member": "ZnSe (F-43m)", "r²SCAN": 1.86, "HSE06": 2.15, "rev-vdW-DF2": 1.84}, {"member": "MgZn7Se8 (F-43m)", "r²SCAN": 1.65, "HSE06": 1.97, "rev-vdW-DF2": 1.7}, {"member": "Zn2SnO4 (P4_122)", "r²SCAN": 1.59, "HSE06": 2.0, "rev-vdW-DF2": 1.6}, {"member": "Zn4SeS3 (P-43m)", "r²SCAN": 2.03, "HSE06": 2.33, "rev-vdW-DF2": 1.99}, {"member": "MgZnSe2 (P-4m2)", "r²SCAN+rVV10": 1.41, "HSE06": 1.73, "rev-vdW-DF2": 1.47}, {"member": "MgZnO2 (Pmc2_1)", "r²SCAN": 2.17, "HSE06": 2.54, "rev-vdW-DF2": 2.1}, {"member": "ZnS (F-43m)", "r²SCAN": 2.28, "HSE06": 2.58, "rev-vdW-DF2": 2.2}], "agreement": {"margin": 0.1, "all methods": {"on_each_member's_sign": {"agree": 10, "disagree": 0}, "on_each_pair's_order": {"agree": 38, "disagree": 0, "too_close_to_tell": 7}}, "rev-vdW-DF2 against HSE06": {"on_each_member's_sign": {"agree": 10, "disagree": 0}, "on_each_pair's_order": {"agree": 38, "disagree": 0, "too_close_to_tell": 7}, "mean_difference": -0.344, "mean_absolute_difference_as_percent_of_the_mean_size": 16.4, "mean_absolute_difference_in_changes_between_members_as_percent_of_their_mean_size": 24.0}, "r²SCAN against HSE06": {"on_each_member's_sign": {"agree": 8, "disagree": 0}, "on_each_pair's_order": {"agree": 24, "disagree": 0, "too_close_to_tell": 4}, "mean_difference": -0.338, "mean_absolute_difference_as_percent_of_the_mean_size": 15.6, "mean_absolute_difference_in_changes_between_members_as_percent_of_their_mean_size": 16.5}, "r²SCAN+rVV10 against HSE06": {"on_each_member's_sign": {"agree": 2, "disagree": 0}, "on_each_pair's_order": {"agree": 1, "disagree": 0}, "mean_difference": -0.315, "mean_absolute_difference_as_percent_of_the_mean_size": 17.4, "mean_absolute_difference_in_changes_between_members_as_percent_of_their_mean_size": 5.9}}}]}